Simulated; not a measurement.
{"series": "Si in the voids of amorphous Ta–N", "what_changes": "the share of N", "about": "These values are gathered from the members' own records, and the series may have further members that aren't given here. A pair of members is compared in the methods that have both. The methods disagree on it if two put it in opposite orders, each by more than any stated margin, and it's otherwise too close to tell if one is within that margin. Signs are counted likewise. A percentage is null where the mean size is within the margin. Agreement between methods doesn't show that they're right.", "quantities": [{"quantity": "the mean solution energy of an extra atom that was put into a void, against its element, in eV", "methods_and_checks": ["Plane-wave PAW DFT, on paths that a learned potential proposed, in cells of 100 to 120 atoms that learned potentials quenched. The other methods are single points on them, and PBEsol's and RPBE's are scaled to their own volumes. This missed its check. It rests on three loose measurements of Cu's activation energy, with a mark of 25% on average. The last probably includes the energy of solution, and our mean top over the element is 58% under it. We found no value that we could use for amorphous Ta–N, Ta–Si–N, Ti–Si–N, W–N or a carbide. In 32 scored cases in metallic glasses the same barrier was on average 53% off, and too low in all. So these single hops' barriers and rates shouldn't be taken for those of long-range diffusion. No solution energy was checked. Sites differ, so in nitrides and carbides a case's mean solution energy has a standard error of about 0.24 eV (34% of its typical size), and its mean barrier one of 0.23 eV (18%). In other hosts those are 0.16 eV (26%) and 0.18 eV (16%)."], "members": [{"member": "amorphous Ta₄N", "r²SCAN": -1.58, "PBEsol": -1.67, "RPBE": -1.44}, {"member": "amorphous Ta₂N", "note": "Its record has doubts on 3 of 6 places.", "r²SCAN": -0.27, "PBEsol": -0.61, "RPBE": -0.26}, {"member": "amorphous TaN", "note": "In 1 of 6 places it took a host atom's site. Its record has doubts on 3 of 6 places.", "r²SCAN": 0.59, "PBEsol": 0.25, "RPBE": 0.64}, {"member": "amorphous Ta₄N₅", "note": "Its record has doubts on 2 of 6 places.", "r²SCAN": 0.37, "PBEsol": 0.01, "RPBE": 0.47}], "agreement": {"margin": 0.05, "all methods": {"on_each_member's_sign": {"agree": 3, "disagree": 0, "too_close_to_tell": 1}, "on_each_pair's_order": {"agree": 6, "disagree": 0}}, "PBEsol against r²SCAN": {"on_each_member's_sign": {"agree": 3, "disagree": 0, "too_close_to_tell": 1}, "on_each_pair's_order": {"agree": 6, "disagree": 0}, "mean_difference": -0.282, "mean_absolute_difference_as_percent_of_the_mean_size": 40.2, "mean_absolute_difference_in_changes_between_members_as_percent_of_their_mean_size": 11.3}, "RPBE against r²SCAN": {"on_each_member's_sign": {"agree": 4, "disagree": 0}, "on_each_pair's_order": {"agree": 6, "disagree": 0}, "mean_difference": 0.075, "mean_absolute_difference_as_percent_of_the_mean_size": 10.7, "mean_absolute_difference_in_changes_between_members_as_percent_of_their_mean_size": 6.2}}}, {"quantity": "the mean barrier of the lowest single hop that was found from where it came to rest, in eV", "methods_and_checks": ["Plane-wave PAW DFT, on paths that a learned potential proposed, in cells of 100 to 120 atoms that learned potentials quenched. The other methods are single points on them, and PBEsol's and RPBE's are scaled to their own volumes. This missed its check. It rests on three loose measurements of Cu's activation energy, with a mark of 25% on average. The last probably includes the energy of solution, and our mean top over the element is 58% under it. We found no value that we could use for amorphous Ta–N, Ta–Si–N, Ti–Si–N, W–N or a carbide. In 32 scored cases in metallic glasses the same barrier was on average 53% off, and too low in all. So these single hops' barriers and rates shouldn't be taken for those of long-range diffusion. No solution energy was checked. Sites differ, so in nitrides and carbides a case's mean solution energy has a standard error of about 0.24 eV (34% of its typical size), and its mean barrier one of 0.23 eV (18%). In other hosts those are 0.16 eV (26%) and 0.18 eV (16%)."], "members": [{"member": "amorphous Ta₄N", "r²SCAN": 2.39, "PBEsol": 2.29, "RPBE": 2.2}, {"member": "amorphous Ta₂N", "note": "Its record has doubts on 3 of 6 places.", "r²SCAN": 1.79, "PBEsol": 1.87, "RPBE": 1.65}, {"member": "amorphous TaN", "note": "In 1 of 6 places it took a host atom's site. Its record has doubts on 3 of 6 places.", "r²SCAN": 1.97, "PBEsol": 1.88, "RPBE": 1.85}, {"member": "amorphous Ta₄N₅", "note": "Its record has doubts on 2 of 6 places.", "r²SCAN": 1.5, "PBEsol": 1.25, "RPBE": 1.36}], "agreement": {"margin": 0.05, "all methods": {"on_each_member's_sign": {"agree": 4, "disagree": 0}, "on_each_pair's_order": {"agree": 5, "disagree": 0, "too_close_to_tell": 1}}, "PBEsol against r²SCAN": {"on_each_member's_sign": {"agree": 4, "disagree": 0}, "on_each_pair's_order": {"agree": 5, "disagree": 0, "too_close_to_tell": 1}, "mean_difference": -0.09, "mean_absolute_difference_as_percent_of_the_mean_size": 6.8, "mean_absolute_difference_in_changes_between_members_as_percent_of_their_mean_size": 35.1}, "RPBE against r²SCAN": {"on_each_member's_sign": {"agree": 4, "disagree": 0}, "on_each_pair's_order": {"agree": 6, "disagree": 0}, "mean_difference": -0.147, "mean_absolute_difference_as_percent_of_the_mean_size": 7.7, "mean_absolute_difference_in_changes_between_members_as_percent_of_their_mean_size": 7.4}}}, {"quantity": "the mean energy at that hop's top, against the guest's element, in eV", "methods_and_checks": ["Plane-wave PAW DFT, on paths that a learned potential proposed, in cells of 100 to 120 atoms that learned potentials quenched. The other methods are single points on them, and PBEsol's and RPBE's are scaled to their own volumes. This missed its check. It rests on three loose measurements of Cu's activation energy, with a mark of 25% on average. The last probably includes the energy of solution, and our mean top over the element is 58% under it. We found no value that we could use for amorphous Ta–N, Ta–Si–N, Ti–Si–N, W–N or a carbide. In 32 scored cases in metallic glasses the same barrier was on average 53% off, and too low in all. So these single hops' barriers and rates shouldn't be taken for those of long-range diffusion. No solution energy was checked. Sites differ, so in nitrides and carbides a case's mean solution energy has a standard error of about 0.24 eV (34% of its typical size), and its mean barrier one of 0.23 eV (18%). In other hosts those are 0.16 eV (26%) and 0.18 eV (16%)."], "members": [{"member": "amorphous Ta₄N", "r²SCAN": 0.81, "PBEsol": 0.62, "RPBE": 0.76}, {"member": "amorphous Ta₂N", "note": "Its record has doubts on 3 of 6 places.", "r²SCAN": 1.52, "PBEsol": 1.26, "RPBE": 1.39}, {"member": "amorphous TaN", "note": "In 1 of 6 places it took a host atom's site. Its record has doubts on 3 of 6 places.", "r²SCAN": 2.56, "PBEsol": 2.13, "RPBE": 2.5}, {"member": "amorphous Ta₄N₅", "note": "Its record has doubts on 2 of 6 places.", "r²SCAN": 1.87, "PBEsol": 1.25, "RPBE": 1.83}], "agreement": {"margin": 0.05, "all methods": {"on_each_member's_sign": {"agree": 4, "disagree": 0}, "on_each_pair's_order": {"agree": 5, "disagree": 0, "too_close_to_tell": 1}}, "PBEsol against r²SCAN": {"on_each_member's_sign": {"agree": 4, "disagree": 0}, "on_each_pair's_order": {"agree": 5, "disagree": 0, "too_close_to_tell": 1}, "mean_difference": -0.375, "mean_absolute_difference_as_percent_of_the_mean_size": 22.2, "mean_absolute_difference_in_changes_between_members_as_percent_of_their_mean_size": 26.1}, "RPBE against r²SCAN": {"on_each_member's_sign": {"agree": 4, "disagree": 0}, "on_each_pair's_order": {"agree": 6, "disagree": 0}, "mean_difference": -0.07, "mean_absolute_difference_as_percent_of_the_mean_size": 4.1, "mean_absolute_difference_in_changes_between_members_as_percent_of_their_mean_size": 5.0}}}]}